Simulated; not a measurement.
{"formula": "La2Rh4ZnGe3", "space_group": "P-4m2", "property": "relaxed structure and formation energy", "method": {"name": "r²SCAN", "program": "dft", "known_error": "On alloys and other crystals with few anions or none in our tests, it missed measured formation enthalpies by 0.05 eV per atom and volumes by 1.5% on average. Its competing phases and elements may have used any of our builds. Put on one zero, their energies agreed within 0.13 meV per atom in nine of ten, but about one magnetic run in fifty ended in another state."}, "notes": ["A learned potential took the relaxation's first steps, and DFT finished it. No distortion of lower symmetry was looked for, except any that an order of spins or orbitals brings, so the crystal may be unstable against one.", "The hull is built from a list of measured and predicted phases of these elements, in the same method. Most of those were relaxed by a learned potential and then loosely by DFT, which in a few left the potential's cell as it was.", "In our tests the cohesive energies of 22 transition metals missed by 0.4 eV per atom on average, and a compound carries its elements' errors in proportion.", "The states at the Fermi level are averaged over about 0.1 eV.", "A label such as Rh1 counts that element's sites, in the structure's order.", "The formation energy is relative to double hcp La, fcc Rh, hcp Zn and diamond Ge.", "Our list of phases has no other structure of this formula, so none was compared."], "values": {"formation_energy_eV_per_atom": -0.898, "energy_above_hull_meV_per_atom": 1, "cohesive_energy_eV_per_atom": 5.17, "band_gap_eV": 0.0, "states_at_fermi_level_per_eV_per_atom": 0.65, "unenhanced_sommerfeld_coefficient_mJ_per_K2_per_mol_of_atoms": 1.53, "density_g_per_cm3": 8.72, "volume_Å3_per_atom": 18.52, "magnetic_order": "none", "dimensions_of_bonding": 3, "is_polar": false, "nearest_neighbours_Å": {"Rh–Ge": 2.47, "Rh–Zn": 2.52, "La–Rh": 3.23}, "neighbours": {"La": "8 Rh (4 at 3.23 and 4 at 3.36 Å), 6 Ge (4 at 3.28 and 2 at 3.29 Å) and 2 Zn at 3.29 Å [1 more Ge at 3.89 Å]", "Rh1 and Rh2": "4 Ge at 2.49 Å, 4 Rh at 3.01 Å and 4 La at 3.36 Å", "Rh3": "3 Ge (1 at 2.47 and 2 at 2.52 Å), 2 Zn at 2.52 Å and 4 La at 3.23 Å", "Zn": "4 Rh at 2.52 Å, 4 Ge at 3.01 Å and 4 La at 3.29 Å", "Ge1": "4 Rh at 2.52 Å, 4 Zn at 3.01 Å and 4 La at 3.29 Å [distorted cuboctahedron]", "Ge2": "5 Rh (1 at 2.47 and 4 at 2.49 Å) and 4 La at 3.28 Å [1 more La at 3.89 Å]"}, "shortest_distances_of_other_pairs_Å": {"Ge–Ge": 3.97}, "lowest_mixture_of_other_formulas": [{"formula": "LaRh2Ge2", "space_group": "I4/mmm", "share_of_atoms": 0.667, "formation_energy_eV_per_atom": -0.967, "structure_is_from": "the Materials Project"}, {"formula": "LaRh2Zn3", "space_group": "P6/mmm", "share_of_atoms": 0.2, "formation_energy_eV_per_atom": -0.65, "structure_is_from": "our own calculations"}, {"formula": "LaRh2Ge", "space_group": "Cmcm", "share_of_atoms": 0.133, "formation_energy_eV_per_atom": -0.931, "structure_is_from": "OQMD"}], "energy_above_that_mixture_meV_per_atom": 1}, "structure": {"cell": {"a": 4.256, "c": 10.223}, "sites": [["La", "2g", 0, 0.5, 0.2542], ["Rh", "1a", 0, 0, 0], ["Rh", "1b", 0.5, 0.5, 0], ["Rh", "2g", 0, 0.5, 0.6314], ["Zn", "1c", 0.5, 0.5, 0.5], ["Ge", "1d", 0, 0, 0.5], ["Ge", "2g", 0, 0.5, 0.8734]], "relaxed_in": "r²SCAN", "before_relaxation": {"source": "a calculated one from the Alexandria database", "space_group": "P-4m2", "cell": {"a": 4.267, "c": 10.36}, "sites": [["La", "2g", 0, 0.5, 0.253], ["Rh", "1a", 0, 0, 0], ["Rh", "1b", 0.5, 0.5, 0], ["Rh", "2g", 0, 0.5, 0.6332], ["Zn", "1c", 0.5, 0.5, 0.5], ["Ge", "1d", 0, 0, 0.5], ["Ge", "2g", 0, 0.5, 0.873]]}}, "notes_on_the_results": {"notes": ["The relaxed crystal is itself among the listed phases, one from Alexandria.", "No lower state came from starting with parallel or opposed spins."]}, "run_times": {"relaxation_and_ground_state": ["The learned potential PET-MAD, first guess at the structure, which DFT may not use (10 atoms): 11 s on 4 vCPUs (AMD EPYC).", "r²SCAN single point, 9 runs (10 atoms): from 13 s (196 k-points, light settings) to 37 s (192 k-points, spin-polarised, light settings) on 4 vCPUs (AMD EPYC), summing to 3.6 min.", "r²SCAN single point, 3 runs (20 atoms, spin-polarised, light settings): from 17 s (98 k-points) to 33 s (96 k-points) on 16 vCPUs (AMD EPYC), summing to 73 s.", "r²SCAN relaxation (10 atoms, 196 k-points, 5 steps): 33 s on 4 vCPUs (AMD EPYC).", "r²SCAN single point with band energies (10 atoms, 256 k-points, bands at 126 k-points): 14 s on 16 vCPUs (AMD EPYC).", "Together these used 41 vCPU-minutes."]}}